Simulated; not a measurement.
{"formula": "Pd6SbAs2", "space_group": "C2/m", "property": "relaxed structure and formation energy", "method": {"name": "r²SCAN", "program": "dft", "known_error": "On compounds other than oxides and halides in our tests, it missed measured formation enthalpies by 0.06 eV per atom and volumes by 1.6% on average. Its competing phases and elements may have used any of our builds. Put on one zero, their energies agreed within 0.13 meV per atom in nine of ten, but about one magnetic run in fifty ended in another state."}, "notes": ["The values with spin–orbit coupling rest on a further run, with no atom moved. All the others leave it out.", "The hull is built from a list of measured and predicted phases of these elements, in the same method. Most of those were relaxed by a learned potential and then loosely by DFT, which in a few left the potential's cell as it was.", "In our tests the cohesive energies of 22 transition metals missed by 0.4 eV per atom on average, and a compound carries its elements' errors in proportion.", "The states at the Fermi level are averaged over about 0.1 eV.", "A label such as Pd1 counts that element's sites, in the structure's order.", "The formation energy is relative to fcc Pd (ferromagnetic in r²SCAN, unlike the real metal; the moments lower that metal by about 10 meV per Pd atom), rhombohedral Sb and black As (not its usual form).", "Our list of phases has no other structure of this formula, so none was compared."], "caution": "Some of these results are doubtful; see the notes after them.", "structure": {"cell": {"a": 10.221, "b": 3.663, "c": 8.062, "beta": 101.75}, "sites": [["Pd", "4i", -0.0176, 0, 0.3266], ["Pd", "4i", 0.3207, 0, 0.7288], ["Pd", "4i", 0.3363, 0, 0.0887], ["Sb", "2a", 0, 0, 0], ["As", "4i", 0.3465, 0, 0.4191]], "relaxed_in": "r²SCAN", "before_relaxation": {"source": "a calculated one from the Alexandria database", "space_group": "C2/m", "cell": {"a": 11.819, "b": 3.241, "c": 8.104, "beta": 104.92}, "sites": [["Pd", "4i", 0.0143, 0, 0.3343], ["Pd", "4i", 0.3085, 0, 0.7399], ["Pd", "4i", 0.3403, 0, 0.1034], ["Sb", "2a", 0, 0, 0], ["As", "4i", 0.3562, 0, 0.4271]]}}, "values": {"formation_energy_eV_per_atom": -0.302, "energy_above_hull_meV_per_atom": 101, "cohesive_energy_eV_per_atom": 3.96, "band_gap_eV": 0.0, "states_at_fermi_level_per_eV_per_atom": 0.43, "unenhanced_sommerfeld_coefficient_mJ_per_K2_per_mol_of_atoms": 1.02, "density_g_per_cm3": 10.23, "volume_Å3_per_atom": 16.42, "magnetic_order": "none", "formation_energy_with_spin_orbit_eV_per_atom": -0.297, "band_gap_with_spin_orbit_eV": 0.0, "states_at_fermi_level_with_spin_orbit_per_eV_per_atom": 0.43, "dimensions_of_bonding": 3, "is_polar": false, "nearest_neighbours_Å": {"Pd–As": 2.5, "Pd–Sb": 2.67}, "neighbours": {"Pd1": "4 As (2 at 2.50 and 2 at 3.03 Å), 1 Sb at 2.68 Å and 6 Pd at 2.75 to 3.04 Å", "Pd2": "3 As (1 at 2.56 and 2 at 2.62 Å), 6 Pd at 2.82 to 3.04 Å and 2 Sb at 3.14 Å", "Pd3": "1 As at 2.64 Å, 2 Sb at 2.67 Å and 7 Pd at 2.74 to 3.01 Å", "Sb": "10 Pd (4 at 2.67, 2 at 2.68 and 4 at 3.14 Å)", "As": "8 Pd (6 at 2.50 to 2.64 and 2 at 3.03 Å)"}, "shortest_distances_of_other_pairs_Å": {"Sb–Sb": 3.66}, "lowest_mixture_of_other_formulas": [{"formula": "Pd16SbAs5", "space_group": "P-1", "share_of_atoms": 0.526, "formation_energy_eV_per_atom": -0.391}, {"formula": "Pd8Sb3", "space_group": "R-3c", "share_of_atoms": 0.32, "formation_energy_eV_per_atom": -0.45, "structure_is_from": "the Materials Project"}, {"formula": "PdAs2", "space_group": "Pa-3", "share_of_atoms": 0.154, "formation_energy_eV_per_atom": -0.345, "structure_is_from": "the Materials Project"}], "energy_above_that_mixture_meV_per_atom": 101}, "notes_on_the_results": {"notes": ["DFT reaches this structure both by itself and after a learned potential has taken the relaxation's first steps. No distortion of lower symmetry was looked for, except any that an order of spins or orbitals brings, so the crystal may be unstable against one.", "The crystal's relaxation moved far from the starting structure.", "Through its 4 As, Pd1 shares a face with 1 Pd, edges with 6 Pd, and corners with 12 Pd (Pd–As–Pd 60 to 165°). Through its 3 As, Pd2 shares edges with 4 Pd, and corners with 13 Pd (Pd–As–Pd 60 to 172°). Through its 1 As, Pd3 shares corners with 7 Pd (Pd–As–Pd 67 to 172°). That count leaves out Sb.", "No lower state came from starting with parallel spins."]}, "run_times": {"relaxation_and_ground_state": ["The learned potential PET-MAD, first guess at the structure, which DFT may not use (9 atoms): 14 s on 4 vCPUs (AMD EPYC).", "r²SCAN single point, 3 runs (9 atoms): from 18 s (225 k-points, light settings) to 35 s (81 k-points, spin-polarised) on 4 vCPUs (Intel Xeon), summing to 83 s.", "r²SCAN single point, 3 runs (9 atoms): from 11 s (225 k-points, spin-polarised, light settings) to 24 s (648 k-points) on 16 vCPUs (Intel Xeon), summing to 49 s.", "r²SCAN relaxation, 5 runs (9 atoms): from 10 s (120 k-points, 5 steps) to 36 s (648 k-points, 6 steps) on 16 vCPUs (Intel Xeon), summing to 2.2 min.", "r²SCAN single point with band energies (9 atoms, 384 k-points, bands at 432 k-points): 29 s on 16 vCPUs (Intel Xeon).", "r²SCAN single point with density of states (9 atoms, 144 k-points, 1,152-point k-mesh for the density of states): 24 s on 16 vCPUs (Intel Xeon).", "r²SCAN+SOC single point with density of states (9 atoms, 144 k-points, 1,152-point k-mesh for the density of states): 54 s on 16 vCPUs (Intel Xeon).", "Together these used 83 vCPU-minutes."]}}